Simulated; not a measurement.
{"material": "amorphous Al₅₇Si₃₃Y₁₀ oxide", "nominal_atomic_percent": {"Al": 21.39, "O": 62.48, "Si": 12.38, "Y": 3.75}, "how_its_cells_were_made": "The learned potential PET-MAD-S 1.6 cooled 6 melts of about 100 atoms (starting temperature 3800 to 4200 K) at 84 to 92 K/ps, with its pressure corrected to DFT's, to 45% of their starting temperature, and then to 300 K in a few ps. VASP, in r²SCAN+rVV10 without spin, then relaxed each glass's atoms and volume at 0 K. Springs kept the hot anions from pairing. So fast a quench leaves more disorder than a real glass has, and the composition may really crystallise or unmix.", "cell": "Number 3 of 6. One cell's values scatter about the glass's.", "atoms_in_the_cell": {"Al": 22, "O": 63, "Si": 12, "Y": 4}, "structure": {"method": "A learned potential's quench, last relaxed in r²SCAN+rVV10 by our DFT code.", "cubic_cell_side_angstrom": 10.798, "positions_angstrom": {"Al": [[8.3, 6.91, 6.64], [4.71, 5.62, 8.14], [4.21, 7.71, 1.85], [7.81, 6.62, 4.1], [1.02, 3.59, 10.56], [2.46, 7.26, 3.9], [7.59, 5.57, 9.22], [9.12, 9.76, 5.48], [10.11, 1.74, 1.03], [6.48, 9.31, 7.15], [9.3, 6.6, 1.18], [8.37, 3.63, 0.28], [1.57, 3.33, 7.58], [8.74, 9.36, 2.52], [3.78, 1.88, 4.68], [5.71, 7.64, 10.47], [0.63, 7.56, 6.12], [1.86, 4.17, 4.65], [1.85, 1.98, 2.37], [6.46, 5.41, 1.8], [2.48, 0.54, 0.13], [2.65, 8.49, 9.81]], "O": [[4.39, 7.4, 3.71], [0.89, 4.41, 8.93], [8.25, 2.1, 1.25], [1.4, 1.93, 0.26], [7.38, 9.93, 5.79], [4.42, 6.65, 6.76], [2.34, 0.27, 1.91], [5.15, 4.08, 7.37], [5.91, 6.27, 9.31], [5.5, 4.06, 1.39], [8.02, 5.22, 1.0], [5.7, 6.89, 1.28], [2.54, 6.98, 1.85], [7.96, 5.42, 7.54], [0.3, 0.43, 8.75], [0.09, 1.97, 2.55], [9.34, 8.32, 1.27], [2.94, 2.67, 8.45], [8.79, 1.63, 8.27], [2.16, 8.98, 3.46], [10.02, 0.23, 6.31], [1.53, 9.8, 10.37], [9.25, 6.16, 2.98], [6.88, 7.11, 5.57], [0.79, 6.66, 7.59], [10.11, 3.31, 0.14], [3.37, 2.6, 1.82], [5.52, 1.92, 8.58], [3.09, 8.55, 8.17], [5.79, 1.62, 2.23], [0.63, 6.83, 4.46], [7.58, 3.88, 9.59], [3.96, 0.34, 10.1], [9.77, 8.23, 6.18], [6.63, 5.46, 3.51], [7.67, 8.24, 3.41], [3.88, 0.23, 4.09], [7.74, 8.17, 7.94], [4.46, 9.44, 2.22], [2.15, 4.66, 0.52], [0.09, 5.95, 1.1], [0.14, 4.26, 4.21], [10.05, 0.14, 0.42], [2.12, 2.42, 4.17], [7.09, 8.67, 10.38], [9.11, 5.91, 5.32], [4.9, 9.07, 6.24], [4.73, 3.23, 3.94], [0.26, 2.36, 6.98], [4.06, 8.15, 10.76], [2.38, 7.95, 5.76], [8.37, 2.69, 5.46], [8.76, 6.72, 9.92], [9.54, 10.25, 3.85], [6.53, 0.75, 10.65], [1.59, 6.98, 10.1], [2.21, 4.25, 6.32], [9.76, 9.09, 9.36], [3.15, 5.6, 8.78], [7.43, 10.49, 2.16], [4.25, 1.84, 6.31], [5.85, 10.14, 8.51], [2.84, 5.46, 4.05]], "Si": [[6.99, 0.99, 1.37], [10.73, 10.22, 9.98], [5.44, 0.53, 9.48], [4.35, 2.63, 7.68], [4.84, 2.94, 2.31], [3.68, 8.12, 6.75], [10.16, 1.15, 7.64], [3.16, 10.1, 2.97], [10.24, 5.72, 4.18], [1.6, 5.92, 8.74], [8.37, 8.27, 9.51], [1.62, 6.13, 0.82]], "Y": [[7.56, 3.12, 7.35], [5.89, 9.22, 4.14], [10.07, 1.9, 4.68], [4.92, 5.49, 4.85]]}}, "density": {"method": "The volume that VASP's r²SCAN+rVV10 gave after the learned potential's quench.", "known_error": "It was 4% from the measured density (root mean square) in 45 oxide glasses and dense films.", "g_per_cm3": 3.03}, "thermal_conductivity": {"method": "Calculated by the harmonic theory of Allen and Feldman, in r²SCAN+rVV10 without spin, by our plane-wave PAW DFT code. That relaxed the cell's atoms again at its volume, to 0.003 eV/Å, and found its force constants by perturbation theory, at 500 eV and Γ. They were interpolated to 4×4×4 wavevectors, with the long-ranged forces of the Born charges. A mode's diffusivity sums its couplings to the others by the heat flux, and we gave that sum's delta function a Gaussian's standard deviation of 1.4 meV, which is four spacings of the lower half of the modes. The modes have Bose–Einstein statistics, and the structure is frozen at every temperature. Anharmonicity, the long free paths of sound waves, any electrons' heat and a film's interfaces are left out.", "known_error": "It usually reads low, and it failed its check on films. For about 55 bulk oxide glasses at room temperature, it gave a median 0.8 of the measured value, and 0.65 to 1.1 for eight in ten. About a quarter of those were measured as diffusivities, which we multiplied by our own heat capacities. For 19 oxide and nitride films the median was 0.8 too, but that range was 0.5 to 1.6, and it predicted the changes between one laboratory's films no better than assuming none. In–Zn and In–Ga–Zn oxides read 0.45 to 0.75, and no oxide of Hf or Zr could be checked. Other temperatures are nearly unchecked, and the cold values can be much lower still, as Si₃N₄'s was at 100 K.", "at_300_k_w_per_m_k": 1.08, "along_x_y_and_z_at_300_k_w_per_m_k": [1.07, 1.04, 1.14], "by_temperature_w_per_m_k": {"100 K": 0.479, "150 K": 0.707, "200 K": 0.873, "250 K": 0.994, "300 K": 1.08, "400 K": 1.2, "500 K": 1.27, "600 K": 1.31}}, "dielectric_response": {"method": "Perturbation theory in r²SCAN+rVV10 by our DFT code, on a shifted 2×2×2 mesh, with the ions' part from the harmonic modes at Γ. One soft mode can dominate that part in a cell.", "known_error": "These weren't themselves checked against measurements. In 356 oxide cells both constants were a median 2% above those of a method in VASP, whose static constant erred by about 25% against measured oxides. That one was 1.6 to 1.8 times too high for five of nine films with much La or Zr, and only 0.4 to 0.6 of the four highest measured constants, those of Nb₂O₅, SrTa₂O₆, LaLuO₃ and a bismuth borate.", "electronic_dielectric_constant": 2.66, "static_dielectric_constant": 7.7, "mean_born_charges_e": {"Al": 2.72, "O": -1.78, "Si": 3.19, "Y": 3.49}}, "run_times": ["r²SCAN+rVV10 relaxation, perturbation theory with a field and Allen–Feldman sums in our DFT code (101 atoms): 262 s on 16 vCPUs (AMD EPYC)."]}